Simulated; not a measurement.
{"material": "amorphous SiO₂/largely crystalline HfO₂ with an oxide layer of 75% Sc and 25% Sm", "family": "dipole layers between amorphous silica and largely crystalline hafnia", "design": {"dopant": "Sm", "codopant": "Sc", "share": 75}, "added_cations_1e14_per_cm2": {"Sc": 5.44, "Sm": 1.81}, "method": "Learned potentials made this structure. NEP89 quenched the two films, and PET-MAD relaxed them, and then, with every mass set to 25 u, melted the middle of the stack at 5000 K, held it at 3200 K for 4.5 ps, cooled it to 1400 K in 9 ps and then to 100 K, and relaxed it. r²SCAN in our DFT code at 500 eV (PAW, Γ point, dipole correction) then relaxed it for up to 12 steps, towards 0.12 eV/Å. Atoms tagged 0 stayed where the potentials put them, and those tagged 2 moved as one body. The undoped stacks' and crystalline oxides' values were calculated beforehand in our DFT code, with the same PAW files. A threshold shift is the vacuum step of a blank, which is the same stack with a layer of HfO₂, less this stack's. The learned potential is poor for open 4f shells, so it melted Y in place of Sm, and only the DFT relaxation tells the two apart. There Sm is trivalent, with its 4f electrons held in the core, so their levels are left out of the gap.", "check_against_measurements": "This method missed its check: for six elements, differences between mean shifts were 0.32 V off, where 0.25 was allowed and predicting no change gives 0.44. That supports a large change's direction, and not its size. The other quantities are unchecked. Measured with Sc alone, in other stacks: −0.05 V for a whole film of its oxide, with fixed charge taken out (Adachi et al., ECS Transactions 11(4), 157, 2007). No measured shift was compared for Sm.", "limits": "There is no silicon channel, gate metal or fixed charge, and the layer was put at the interface by hand. The potentials have no explicit long-range electrostatics. PET-MAD's energies favour large dipoles more than r²SCAN's do, so it probably exaggerates differences between layers. The slab's free faces can set its gap. The melt's height is fixed by an assumed volume for each oxide, which the added thickness mostly repeats.", "note": "This is one small glass. Its step scatters from glass to glass by 0.6 to 1.2 V, depending on the layer, so only the mean of many is a prediction. A state's shares are as our DFT code divides it among the atoms, and another division would give other shares.", "caution": "Some of these results are doubtful; see the notes after them.", "zero_of_the_shifts": "The blank only adds HfO₂ to HfO₂, which should shift nothing, yet its vacuum step lies 0.26 ± 0.05 V from that of the stack with no layer, for an unknown cause. So the zero of these shifts is unsure by about that much, and those from the blank were mostly more negative than the measured ones. This layer's mean shift is negative from the blank and positive from the stack with no layer, so the calculation doesn't show which way it moves a threshold.", "threshold_shift_of_all_cells_V": {"mean": -0.193, "standard_error": 0.064, "cells": 128, "mean_from_the_stack_with_no_layer": 0.072}, "r2SCAN": {"vacuum_step_hafnia_less_silica_eV": -2.228, "slab_gap_eV": 3.591, "highest_filled_state_shares": {"O": 0.95, "Si": 0.04, "Hf": 0.0, "Sc": 0.01, "Sm": 0.0}, "lowest_empty_state_shares": {"O": 0.4, "Si": 0.0, "Hf": 0.6, "Sc": 0.0, "Sm": 0.0}, "threshold_shift_V": 0.766, "largest_force_left_eV_per_angstrom": 0.096, "dopants": {"Sc": {"effective_coordination_number": 4.38, "oxygen_bond_angstrom": 2.047, "share_of_its_oxygens_on_Si": 0.61, "share_of_its_oxygens_on_Hf": 0.39}, "Sm": {"effective_coordination_number": 5.41, "oxygen_bond_angstrom": 2.338, "share_of_its_oxygens_on_Si": 0.45, "share_of_its_oxygens_on_Hf": 0.55}}, "Si_O_Si_bridges": 41, "oxygens_on_one_Si": 14, "O_O_bonds": 0}, "structure_from_the_learned_potentials": {"cell_angstrom": [10.5, 10.5, 29.0], "elements": "O Si O O O O O O O O O O O Si Si Si O O Si Si O O O O Si Si O Si Si O Si O Si O O O O Si O Si Si O O O Si O O O O O Si O O O O O O O Si O Si O Si O O Si Si Si Si O O O Hf O O Hf Hf O O O O O O O O O O O O Hf O O O Hf O Hf O O O O O O Hf O Hf O O Hf Hf Hf O O Hf O O O Hf Hf O O O O Hf O Hf Hf O Hf O Hf O Hf O O Hf Hf O O O Hf O O O Hf Sc O Sm O Sc O O O O O Sc O Sc O O Sc Sc Sm O O", "tags": "01100111000100001100110111110001100100111000001010010110000111100011001111121122222111212221111211212221112211212222112211212122112221122211121211111111111111111111", "positions_angstrom": [[9.02, 7.674, 6.176], [1.197, 0.033, 13.567], [3.464, 5.897, 10.88], [6.569, 7.898, 8.786], [5.704, 0.952, 7.828], [4.149, 7.759, 15.202], [10.211, 0.394, 14.16], [2.639, 1.664, 9.902], [7.184, 9.766, 6.238], [5.627, 4.313, 5.61], [6.888, 3.154, 7.495], [5.683, 0.928, 11.837], [9.786, 10.264, 6.136], [10.114, 6.482, 6.514], [3.222, 9.884, 6.456], [6.782, 3.162, 5.867], [1.072, 9.112, 12.705], [8.827, 6.719, 17.816], [4.653, 4.762, 6.876], [9.652, 3.538, 6.151], [5.883, 6.015, 10.507], [0.244, 5.305, 12.26], [3.261, 10.345, 8.008], [5.618, 2.674, 9.892], [7.749, 3.572, 12.465], [2.242, 6.334, 9.965], [1.879, 9.766, 10.18], [3.467, 6.283, 14.949], [9.175, 4.836, 8.773], [6.327, 1.685, 5.376], [5.993, 0.391, 6.304], [7.479, 10.147, 10.359], [7.91, 6.854, 12.187], [0.166, 2.249, 6.009], [3.303, 5.57, 6.451], [6.847, 2.727, 16.209], [5.41, 5.811, 7.842], [2.508, 6.942, 6.868], [7.996, 5.179, 12.129], [5.258, 2.441, 11.448], [7.787, 8.738, 9.561], [2.224, 7.022, 8.461], [3.272, 8.268, 6.376], [9.987, 6.098, 8.106], [8.67, 9.215, 6.667], [1.891, 0.118, 5.835], [8.271, 7.672, 10.755], [4.352, 3.371, 7.712], [7.987, 2.06, 11.68], [10.084, 5.055, 5.704], [0.534, 0.724, 6.539], [9.55, 4.157, 10.19], [1.067, 7.062, 6.157], [6.404, 7.191, 12.754], [6.059, 3.602, 12.312], [8.748, 9.251, 8.288], [8.274, 3.358, 5.295], [9.363, 3.619, 7.734], [5.638, 2.512, 8.301], [3.736, 2.803, 11.866], [7.303, 0.526, 11.737], [1.973, 0.926, 12.466], [0.426, 4.391, 10.985], [4.597, 10.316, 5.736], [0.81, 0.624, 8.168], [6.348, 6.304, 9.042], [2.183, 8.853, 11.459], [2.334, 2.102, 11.434], [2.168, 0.381, 9.058], [7.698, 5.417, 9.037], [7.562, 10.061, 13.01], [1.348, 5.006, 9.804], [10.435, 7.981, 17.925], [0.175, 8.97, 19.93], [3.579, 6.28, 19.33], [1.956, 0.933, 23.272], [1.985, 10.254, 19.509], [0.15, 3.872, 20.081], [3.705, 7.332, 23.704], [3.705, 10.138, 23.645], [7.204, 10.14, 23.652], [7.207, 2.082, 23.703], [3.706, 4.889, 23.65], [5.52, 9.503, 17.626], [7.144, 3.848, 20.028], [0.464, 6.309, 19.115], [8.946, 4.936, 21.696], [1.494, 7.417, 11.012], [8.955, 7.657, 21.889], [8.955, 0.935, 23.275], [5.454, 10.184, 21.691], [7.154, 9.412, 19.989], [9.031, 3.965, 18.035], [5.316, 10.267, 19.579], [8.55, 1.539, 18.767], [1.956, 6.183, 23.277], [7.785, 0.305, 15.708], [5.409, 4.104, 18.027], [8.945, 10.184, 21.691], [8.896, 9.289, 18.033], [7.204, 4.891, 23.658], [5.455, 4.935, 21.696], [5.457, 0.934, 23.276], [5.055, 0.191, 14.745], [5.528, 5.449, 19.573], [1.824, 8.968, 17.833], [3.706, 2.08, 23.702], [0.207, 3.52, 22.177], [0.144, 2.513, 18.405], [2.015, 5.067, 19.618], [1.953, 4.931, 21.694], [2.024, 6.469, 14.278], [3.708, 8.769, 22.174], [1.957, 2.405, 21.885], [5.456, 7.656, 21.891], [1.953, 10.18, 21.689], [5.897, 0.779, 16.29], [9.013, 5.371, 19.504], [0.204, 10.139, 23.642], [0.207, 7.332, 23.702], [9.043, 7.446, 13.26], [1.993, 1.104, 17.899], [0.206, 8.768, 22.173], [3.74, 8.995, 19.906], [7.206, 3.525, 22.18], [9.041, 10.369, 19.676], [7.207, 7.333, 23.705], [3.707, 3.52, 22.176], [10.308, 1.772, 16.555], [7.238, 2.94, 18.232], [0.208, 2.08, 23.702], [8.954, 6.186, 23.28], [5.458, 2.407, 21.891], [5.741, 6.779, 17.934], [7.245, 8.015, 17.566], [5.457, 6.184, 23.281], [8.956, 2.408, 21.889], [0.205, 4.89, 23.648], [4.216, 2.341, 16.439], [3.631, 2.47, 18.399], [3.724, 3.768, 20.055], [1.956, 7.654, 21.887], [1.907, 3.653, 18.173], [7.205, 8.774, 22.177], [0.979, 0.001, 16.328], [2.15, 10.393, 14.844], [3.842, 7.706, 17.535], [8.383, 3.28, 13.893], [8.672, 9.159, 14.619], [4.491, 5.228, 14.187], [1.033, 3.003, 11.499], [7.293, 8.179, 15.66], [3.632, 1.002, 19.798], [3.505, 5.63, 16.463], [8.868, 1.852, 15.144], [0.31, 1.01, 19.769], [0.575, 6.964, 13.07], [3.645, 8.786, 12.06], [7.303, 6.365, 19.898], [4.979, 5.647, 12.094], [4.978, 4.081, 15.989], [5.212, 8.956, 13.582], [10.364, 8.722, 15.999], [5.749, 1.46, 18.476]]}, "structure_after_r2SCAN": {"cell_angstrom": [10.5, 10.5, 29.0], "elements": "O Si O O O O O O O O O O O Si Si Si O O Si Si O O O O Si Si O Si Si O Si O Si O O O O Si O Si Si O O O Si O O O O O Si O O O O O O O Si O Si O Si O O Si Si Si Si O O O Hf O O Hf Hf O O O O O O O O O O O O Hf O O O Hf O Hf O O O O O O Hf O Hf O O Hf Hf Hf O O Hf O O O Hf Hf O O O O Hf O Hf Hf O Hf O Hf O Hf O O Hf Hf O O O Hf O O O Hf Sc O Sm O Sc O O O O O Sc O Sc O O Sc Sc Sm O O", "tags": "01100111000100001100110111110001100100111000001010010110000111100011001111121122222111212221111211212221112211212222112211212122112221122211121211111111111111111111", "positions_angstrom": [[9.02, 7.674, 6.176], [1.216, 0.129, 13.519], [3.396, 6.005, 10.91], [6.569, 7.898, 8.786], [5.704, 0.952, 7.828], [4.03, 8.049, 15.021], [10.256, 0.638, 14.079], [2.665, 1.676, 9.873], [7.184, 9.766, 6.238], [5.627, 4.313, 5.61], [6.888, 3.154, 7.495], [5.665, 1.027, 11.811], [9.786, 10.264, 6.136], [10.114, 6.482, 6.514], [3.222, 9.884, 6.456], [6.782, 3.162, 5.867], [1.019, 9.202, 12.689], [8.693, 7.187, 17.688], [4.653, 4.762, 6.876], [9.652, 3.538, 6.151], [5.839, 6.009, 10.478], [0.227, 5.309, 12.282], [3.261, 10.345, 8.008], [5.627, 2.729, 9.881], [7.724, 3.747, 12.309], [2.184, 6.378, 9.967], [1.809, 9.793, 10.169], [3.342, 6.571, 14.858], [9.175, 4.836, 8.773], [6.327, 1.685, 5.376], [5.993, 0.391, 6.304], [7.406, 10.238, 10.271], [7.852, 7.007, 12.149], [0.166, 2.249, 6.009], [3.303, 5.57, 6.451], [6.74, 3.17, 16.053], [5.41, 5.811, 7.842], [2.508, 6.942, 6.868], [7.947, 5.356, 12.023], [5.242, 2.554, 11.431], [7.752, 8.798, 9.528], [2.224, 7.022, 8.461], [3.272, 8.268, 6.376], [9.987, 6.098, 8.106], [8.67, 9.215, 6.667], [1.891, 0.118, 5.835], [8.272, 7.794, 10.739], [4.352, 3.371, 7.712], [7.935, 2.217, 11.534], [10.084, 5.055, 5.704], [0.534, 0.724, 6.539], [9.532, 4.174, 10.21], [1.067, 7.062, 6.157], [6.351, 7.357, 12.683], [6.032, 3.726, 12.286], [8.748, 9.251, 8.288], [8.274, 3.358, 5.295], [9.363, 3.619, 7.734], [5.638, 2.512, 8.301], [3.716, 2.905, 11.82], [7.296, 0.676, 11.611], [2.058, 0.957, 12.423], [0.413, 4.405, 11.001], [4.597, 10.316, 5.736], [0.81, 0.624, 8.168], [6.348, 6.304, 9.042], [2.108, 8.883, 11.44], [2.348, 2.147, 11.389], [2.168, 0.381, 9.058], [7.698, 5.417, 9.037], [7.619, 10.264, 12.902], [1.332, 5.024, 9.823], [10.282, 8.457, 17.844], [0.032, 9.508, 19.814], [3.432, 6.789, 19.185], [1.816, 1.516, 23.121], [1.86, 10.791, 19.369], [0.006, 4.388, 19.935], [3.565, 7.914, 23.553], [3.565, 10.721, 23.494], [7.064, 10.723, 23.502], [7.067, 2.665, 23.552], [3.566, 5.472, 23.499], [5.434, 9.988, 17.484], [7.048, 4.386, 19.862], [0.333, 6.806, 18.992], [8.806, 5.518, 21.545], [1.385, 7.46, 10.991], [8.814, 8.24, 21.738], [8.815, 1.518, 23.124], [5.314, 10.766, 21.54], [7.02, 9.948, 19.871], [8.912, 4.462, 17.864], [5.19, 10.785, 19.432], [8.423, 2.039, 18.597], [1.816, 6.766, 23.126], [7.706, 0.668, 15.564], [5.305, 4.574, 17.879], [8.804, 10.767, 21.54], [8.74, 9.763, 17.907], [7.063, 5.474, 23.507], [5.314, 5.518, 21.545], [5.317, 1.517, 23.125], [4.977, 0.607, 14.632], [5.379, 5.95, 19.406], [1.638, 9.488, 17.729], [3.565, 2.662, 23.552], [0.066, 4.103, 22.026], [-0.002, 3.026, 18.233], [1.88, 5.565, 19.463], [1.813, 5.514, 21.543], [1.869, 6.698, 14.261], [3.567, 9.352, 22.023], [1.816, 2.988, 21.734], [5.316, 8.239, 21.74], [1.813, 10.763, 21.538], [5.831, 1.212, 16.15], [8.849, 5.861, 19.355], [0.063, 10.722, 23.491], [0.066, 7.914, 23.552], [8.964, 7.592, 13.247], [1.919, 1.581, 17.744], [0.066, 9.351, 22.022], [3.602, 9.533, 19.763], [7.066, 4.108, 22.029], [8.903, 10.883, 19.519], [7.067, 7.916, 23.554], [3.566, 4.103, 22.025], [10.229, 2.174, 16.422], [7.121, 3.44, 18.061], [0.067, 2.663, 23.551], [8.814, 6.768, 23.129], [5.318, 2.99, 21.74], [5.606, 7.248, 17.788], [7.11, 8.468, 17.439], [5.317, 6.767, 23.13], [8.816, 2.991, 21.738], [0.064, 5.472, 23.497], [4.115, 2.751, 16.314], [3.503, 2.965, 18.243], [3.599, 4.301, 19.9], [1.816, 8.237, 21.736], [1.767, 4.136, 18.032], [7.065, 9.357, 22.026], [0.9, 0.408, 16.224], [2.131, 10.503, 14.825], [3.668, 8.212, 17.343], [8.428, 3.495, 13.704], [8.631, 9.41, 14.53], [4.357, 5.505, 14.103], [1.015, 2.998, 11.476], [7.142, 8.55, 15.524], [3.515, 1.536, 19.667], [3.42, 5.978, 16.381], [8.883, 2.107, 14.959], [0.181, 1.534, 19.588], [0.444, 7.043, 12.998], [3.583, 8.807, 11.99], [7.155, 6.894, 19.738], [4.928, 5.84, 12.079], [4.926, 4.456, 15.85], [5.213, 9.28, 13.462], [10.237, 9.093, 15.912], [5.656, 1.956, 18.359]]}, "notes_on_the_results": {"known_limit": "Where our DFT code holds a lanthanide's 4f shell in the core, it uses pslibrary's PAW files with an added f projector. That projector was set by agreement with VASP, so a repeat in VASP isn't wholly independent. "}, "run_times": ["melt and quench of 2 cells with the learned potential PET-MAD, 64 runs (164 atoms): 2,531 to 5,647 s each on 4 vCPUs (AMD EPYC, Intel Xeon).", "r²SCAN relaxation in our DFT code, 128 runs (164 atoms): 131 to 772 s each on 16 vCPUs (AMD EPYC, Intel Xeon).", "HSE06 single point in our DFT code, 4 runs (164 atoms): 539 to 1,003 s each on 16 vCPUs (AMD EPYC, Intel Xeon)."]}